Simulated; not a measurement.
{"formula": "PdS2", "space_group": "Pbca", "property": "point defect", "of": {"defect": "O on S's site"}, "method": {"name": "r²SCAN+rVV10 supercell at one k-point, searched from several starting structures in PBEsol, corrected for its size, and set against HSE06's band edges", "program": "VASP 6.6.1, with our DFT code for the band edges and the permittivity, and pydefect 0.10.1 for the correction", "known_error": "This sort of defect wasn't checked systematically, but donors' levels deeper than 0.1 eV were 0.4 eV from measured ones on average, and anion vacancies' 0.6 eV; formation energies were 0.5 eV off for Schottky and Frenkel pairs, nearly all in halides, and a like calculation of neutral oxygen vacancies was 0.8 eV off; those tests had no host whose gap r²SCAN closes."}, "notes": ["O₂ is taken as no richer than at 1000 K and 1 bar, and all else is at 0 K."], "caution": "Some of these results are doubtful; see the notes after them.", "structure": {"cell": {"a": 5.479, "b": 5.562, "c": 7.511}, "sites": [["Pd", "4a", 0, 0, 0], ["S", "8c", 0.1049, 0.1104, 0.4175]], "relaxed_in": "r²SCAN+rVV10", "starting_structure": "a measured one from the Crystallography Open Database"}, "values": {"host_band_gap_eV": 0.86, "stable_charges": [0], "transition_levels": [], "formation_energy_with_fermi_level_at_valence_band_top_eV": {"0": 1.24, "-1": 2.39}, "formation_energy_with_fermi_level_in_mid_gap_eV": 1.24, "growth_for_these_energies": {"favours_the_defect": "most", "chemical_potentials_from_elements_at_0_K_eV": {"O": -1.55, "S": -0.09}, "in_equilibrium_with": ["solid PdS from the Materials Project", "solid SO₂ from the Materials Project"]}}, "ground_state": {"method": "r²SCAN+rVV10", "program": "our DFT code", "energy_above_hull_meV_per_atom": 0, "magnetic_order": "none"}, "notes_on_the_results": {"notes": ["Charges from +2 to −2 were calculated, in a supercell of 48 atoms whose images lie 10.8 Å apart. There, at one mean-value k-point, away from Γ, VASP relaxed 14 defect structures with PBEsol, and then, with r²SCAN+rVV10, the best at each charge that the defect held. A relaxation stops, often at its first step in the second functional, once it is predicted to gain under 4 meV more in the first or 8 meV in the second, and that gain is counted. One that runs out of steps may have up to 50 meV left. The size correction (after Kumagai and Oba) uses a static permittivity of 6.8 to 16.5 by axis. That permittivity may not be converged.", "Aligned by the mean electrostatic potential, HSE06's valence-band top lies 0.53 eV below r²SCAN+rVV10's, and its conduction-band bottom 0.26 eV above r²SCAN+rVV10's, whose gap is 0.07 eV with the supercell's settings. Unless it is said below, a deep level stays put while those edges move, so its depth changes by that edge's shift.", "The defect is neutral at every Fermi level, with no level in the gap. No negative state was found to be stable in the gap (though the crossing (0/−1) lies only 0.29 eV inside the conduction band).", "At a charge of 0, it has 1 S at 1.65 Å and 2 Pd at 2.23 Å, where S had 1 S at 2.09 Å and 2 Pd at 2.33 Å, and lies 0.5 Å off the site.", "With the Fermi level at the valence-band top, the formation energy is 4.06 eV at a charge of −2. By these runs that charge is never stable, and in a larger cell the defect may not keep it.", "At a charge of −1, where it isn't stable, the last carriers may be the band's own, which only so small a cell holds near the defect. An electron that might trap itself beside it wasn't sought. Only the nearest neighbours are listed, so longer bonds may be left out.", "The remaining notes are on the crystal's structure and ground state.", "Learned potentials relaxed some other structures of this formula and put them higher, and DFT didn't calculate them, so one may still be lower.", "In r²SCAN+rVV10, a gap as narrow as this crystal's is often half the real one, or less."]}, "run_times": {"this_property": ["Our DFT code, r²SCAN single point, 2 runs (12 atoms): 6 s (36 k-points) and 14 s (200 k-points) on 4 vCPUs (Intel Xeon).", "Our DFT code, r²SCAN single point with band energies, 3 runs (12 atoms, 96 k-points): from 10 s (bands at 4 k-points) to 24 s (bands at 117 k-points) on 4 vCPUs (Intel Xeon 6975P-C), summing to 47 s.", "Our DFT code, r²SCAN single point with band energies (12 atoms, 96 k-points, bands at 16 k-points): 3 s on one H100 GPU.", "Our DFT code, HSE06 single point with band energies (12 atoms, 64 k-points, bands at 4 k-points): 50 s on 16 vCPUs (AMD EPYC).", "Our DFT code, HSE06 single point (12 atoms, 64 k-points): 26 s on 16 vCPUs (AMD EPYC).", "Our DFT code, r²SCAN DFPT Γ-point phonons, permittivity and Born charges with their ground state (12 atoms, 96 k-points, further k-points of its own for the field's response): 5 s on one H100 GPU.", "pydefect, finite-size charge corrections, 15 runs: 2 s each on 4 vCPUs (Intel Xeon), summing to 30 s.", "Its runs, timed or not, include those on the perfect crystal, and any on an element, but not those behind its hull of competing phases."]}}